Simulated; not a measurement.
{"formula": "MgAgGa4", "space_group": "P2/m", "property": "plasma frequency and Fermi velocity", "method": {"name": "r²SCAN", "program": "The DFT code and BoltzTraP2 26.3.1", "known_error": "In our tests on 28 metals, its plasma frequencies missed the measured ones by 13% in the median and were mostly too high, most of all in the magnets Fe and FeSn, at 1.7 and 2.6 times the measured."}, "notes": ["BoltzTraP2 interpolated the bands from 3810 irreducible k-points. The sums over the Fermi surface are at 300 K, without spin–orbit coupling. The plasma frequency is Drude's, unscreened. All electrons are taken to have one mean free path λ, which isn't calculated. Correlations that make electrons heavier are left out."], "structure": {"cell": {"a": 3.966, "b": 3.101, "c": 8.694, "beta": 90.73}, "sites": [["Mg", "1a", 0, 0, 0], ["Ag", "1h", 0.5, 0.5, 0.5], ["Ga", "2m", 0.0003, 0, 0.6635], ["Ga", "2n", 0.4999, 0.5, 0.8232]], "relaxed_in": "r²SCAN", "starting_structure": "a calculated one from the Alexandria database"}, "values": {"plasma_frequency_eV": 8.61, "rms_fermi_velocity_1e5_m_per_s": 12.4, "resistivity_times_mean_free_path_1e-16_ohm_m2": 8.59, "lowest_plasma_frequency_eV": 7.84, "highest_plasma_frequency_eV": 9.2, "resistivity_times_mean_free_path_along_best_axis_1e-16_ohm_m2": 7.8, "resistivity_times_mean_free_path_along_worst_axis_1e-16_ohm_m2": 10.0}, "ground_state": {"method": "r²SCAN", "program": "dft", "energy_above_hull_meV_per_atom": 108, "magnetic_order": "none"}, "notes_on_the_results": {"notes": ["The plasma frequency is 9.20 eV along b, 8.75 along a and 7.84 along c, with a root mean square of 8.61. On their own k-mesh, these sums have 0.33 states per eV and atom at the Fermi level.", "The resistivity times λ is 7.80 × 10⁻¹⁶ Ω m² along b, 8.26 along a and 10.0 along c, with a harmonic mean of 8.59."]}, "run_times": {"this_property": ["r²SCAN single point with band energies (6 atoms, 384 k-points, bands at 198 k-points): 21 s on 4 vCPUs (AMD EPYC).", "r²SCAN single point with band energies, 7 runs (6 atoms, 384 k-points): from 9 s (bands at 519 k-points) to 18 s (bands at 1,905 k-points) on 16 vCPUs (AMD EPYC), summing to 87 s.", "BoltzTraP2, band interpolation and Boltzmann transport, 3 runs (6 atoms, 8 bands): from 14 s (198 irreducible k-points) to 23 s (1,380 irreducible k-points) on 4 vCPUs (AMD EPYC), summing to 55 s.", "BoltzTraP2, band interpolation and Boltzmann transport (6 atoms, 8 bands, 3,810 irreducible k-points): 1.9 min on 32 vCPUs (AMD EPYC).", "Together these used 89 vCPU-minutes."]}}